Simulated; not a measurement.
{"formula": "RbLiSiH6", "space_group": "P312", "property": "relaxed structure and formation energy", "method": {"name": "r²SCAN", "program": "dft", "known_error": "On compounds other than oxides and halides in our tests, it missed measured formation enthalpies by 0.06 eV per atom and volumes by 1.6% on average. Its competing phases and elements may have used any of our builds. Put on one zero, their energies agreed within 0.13 meV per atom in nine of ten, but about one magnetic run in fifty ended in another state."}, "notes": ["A learned potential took the relaxation's first steps, and DFT finished it. No distortion of lower symmetry was looked for, except any that an order of spins or orbitals brings, so the crystal may be unstable against one.", "The hull is built from a list of measured and predicted phases of these elements, in the same method. Most of those were relaxed by a learned potential and then loosely by DFT, which in a few left the potential's cell as it was.", "The formation energy leaves out zero-point energy, which matters with so much hydrogen.", "The formation energy is relative to bcc Rb, bcc Li, diamond Si and H₂ molecules.", "Our list of phases has no other structure of this formula, so none was compared.", "The gap in r²SCAN is typically 20 to 30% too narrow, by our tests."], "values": {"formation_energy_eV_per_atom": -0.191, "energy_above_hull_meV_per_atom": 43, "cohesive_energy_eV_per_atom": 2.53, "band_gap_eV": 2.54, "gap_is_direct": false, "least_direct_gap_eV": 2.68, "density_g_per_cm3": 1.85, "volume_Å3_per_atom": 12.64, "magnetic_order": "none", "dimensions_of_bonding": 3, "is_polar": false, "nearest_neighbours_Å": {"Si–H": 1.6, "Li–H": 1.92, "Rb–H": 2.68}, "neighbours": {"Rb": "6 H at 2.68 Å", "Li": "6 H at 1.92 Å", "Si": "6 H at 1.60 Å [SiH₆ octahedron, angles 87 to 93°]", "H": "1 Si at 1.60 Å, 1 Li at 1.92 Å and 1 Rb at 2.68 Å"}, "shortest_distances_of_other_pairs_Å": {"Li–Si": 2.74}, "lowest_mixture_of_other_formulas": [{"formula": "Rb2SiH6", "space_group": "Fm-3m", "share_of_atoms": 0.5, "formation_energy_eV_per_atom": -0.258, "structure_is_from": "our own calculations"}, {"formula": "SiH4", "space_group": "P2_1/c", "share_of_atoms": 0.278, "formation_energy_eV_per_atom": -0.004, "structure_is_from": "the Materials Project"}, {"formula": "LiH", "space_group": "Fm-3m", "share_of_atoms": 0.222, "formation_energy_eV_per_atom": -0.468, "structure_is_from": "the Materials Project"}], "energy_above_that_mixture_meV_per_atom": 43}, "structure": {"cell": {"a": 4.748, "c": 5.828}, "sites": [["Rb", "1a", 0, 0, 0], ["Li", "1d", "1/3", "2/3", 0.5], ["Si", "1f", "2/3", "1/3", 0.5], ["H", "6l", 0.4, 0.0507, 0.6583]], "relaxed_in": "r²SCAN", "before_relaxation": {"source": "a calculated one from the Alexandria database", "space_group": "P312", "cell": {"a": 4.737, "c": 5.774}, "sites": [["Rb", "1a", 0, 0, 0], ["Li", "1d", "1/3", "2/3", 0.5], ["Si", "1f", "2/3", "1/3", 0.5], ["H", "6l", 0.3983, 0.0488, 0.6609]]}}, "notes_on_the_results": {"notes": ["Through its 6 H, Li shares edges with 3 Si. Through its 6 H, Si shares edges with 3 Li. That count leaves out Rb.", "No moments survive from a start with parallel spins.", "The band gap is indirect, from a point near k = (0.33, 0.33, 0.1) to Γ. The least direct gap lies at Γ. Here k is in the reciprocal axes of the conventional cell."]}, "run_times": {"relaxation_and_ground_state": ["The learned potential PET-MAD, first guess at the structure, which DFT may not use (9 atoms): 14 s on 4 vCPUs (AMD EPYC).", "r²SCAN single point, 2 runs (9 atoms): 6 s (81 k-points, spin-polarised) and 9 s (448 k-points) on 4 vCPUs.", "r²SCAN relaxation (9 atoms, 81 k-points, 7 steps): 7 s on 4 vCPUs (Intel Xeon).", "r²SCAN single point with band energies, 2 runs (9 atoms, 81 k-points): 6 s (bands at 9 k-points) and 8 s (bands at 88 k-points) on 4 vCPUs.", "Together these used 3.3 vCPU-minutes."]}}